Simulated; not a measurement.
{"material": "amorphous Hf₆₇Zr₂₀Si₁₃ oxide", "family": "amorphous high-κ oxides", "design": {"base": "Hf", "second": "Zr", "second_percent": 20, "third": "Si", "third_percent": 13, "fourth": null, "fourth_percent": 0, "nitrogen": 0}, "nominal_atomic_percent": {"Hf": 22.33, "O": 66.67, "Si": 4.33, "Zr": 6.67}, "method": "One cell of this glass, which learned potentials quenched from the melt and DFT then relaxed. One cell's values scatter about the glass's. Springs kept the hot anions from pairing. So fast a quench leaves more disorder than a real glass has, and the composition may really crystallise or unmix. VASP then calculated the cells in r²SCAN+rVV10 at one k-point, without spin. A cell counts as relaxed if no force is over 0.15 eV/Å. A learned potential proposes how the ions follow a strain or a field, and directions in which it slides are pinned. That can leave one cell's modulus a fifth too high. The moduli are Voigt's averages, an upper bound. Neighbours are counted within 1.32 times the cation's usual distance to its three nearest anions, and their means are over the cations. The mean bond length averages each kind of bond's median. The formation energy is from the elements' crystals and molecules, whose runs had their own cutoff and k-meshes, with no correction. The electrons' responses are plain r²SCAN's. The spectrum is of independent electrons on a finer mesh, with the empty bands raised by HSE06's shift. Tauc's line is fitted where α is 30,000 to 200,000 per cm, and no gap is given where it ends well below the cells' lowest transitions. The index is at 633 nm, from ε∞ in a finite field, with that spectrum's dispersion.", "check_against_measurements": {"summary": "Against measurements on dense films and bulk glasses of oxides and oxynitrides, this method's mean error, and its root-mean-square error in a change, were: density 1% low and 5% (45 cases); Young's modulus 18% low and 21% (29 cases); index 1% high and 3% (34 cases); dielectric constant κ 3% low and 37% (76 cases); Tauc gap 13% low and 23% (31 cases, and 1 with no value). Over amorphous materials of all sorts, they were 1% high and 2% for 50 bond lengths, and 1% high and 13% for 53 coordination numbers. No formation energy or thermal conductivity was compared.", "properties": {"density": {"bar": "met", "least_change_taken_as_resolved": "12%"}, "Young's modulus": {"bar": "missed, with an error in a change of 21% (23% among films), against a bar of 11% and 64% for predicting no change", "least_change_taken_as_resolved": "26%"}, "refractive index": {"bar": "missed, with an error in a change of 4.1% among films, against a bar of 3.5% and 19% for predicting no change", "least_change_taken_as_resolved": "7%"}, "dielectric constant κ": {"bar": "missed, with an error in a change of 37% (45% among films), against a bar of 15% and 90% for predicting no change", "least_change_taken_as_resolved": "57%"}, "Tauc gap": {"bar": "missed, with an error in a change of 23%, against a bar of 9% and 39% for predicting no change", "least_change_taken_as_resolved": "26%"}, "mean bond length": {"bar": "missed, with an error in a change of 2.7% among films, against a bar of 2% and 22% for predicting no change", "least_change_taken_as_resolved": "4%"}, "mean coordination number": {"bar": "missed, with an error in a change of 13% (15% among films), against a bar of 10% and 69% for predicting no change", "least_change_taken_as_resolved": "17%"}}}, "atoms_in_the_cell": {"Hf": 22, "O": 66, "Si": 5, "Zr": 6}, "density_g_per_cm3": 7.68, "youngs_modulus_gpa": 134.758, "mean_coordination": 5.879, "mean_bond_length_angstrom": 2.07, "formation_energy_ev_per_atom": -3.576, "bulk_modulus_gpa": 116.015, "shear_modulus_gpa": 51.576, "failures": [], "structure_from_the_learned_potential": {"cubic_cell_side_angstrom": 10.729, "positions_angstrom": {"Hf": [[8.992, 4.652, 5.316], [3.54, 3.417, 7.801], [3.928, 4.092, 0.687], [7.252, 1.479, 4.867], [2.166, 2.414, 4.142], [0.063, 7.549, 1.205], [5.174, 5.982, 8.26], [10.116, 0.168, 3.361], [7.088, 2.271, 1.667], [8.568, 5.571, 10.158], [10.388, 8.069, 4.674], [1.413, 1.672, 0.79], [4.213, 0.603, 9.975], [4.776, 7.424, 4.832], [9.61, 0.186, 10.433], [7.341, 3.654, 7.971], [10.604, 2.921, 8.164], [10.368, 10.58, 6.802], [7.736, 7.403, 6.549], [1.903, 5.813, 9.34], [10.298, 7.899, 8.621], [2.095, 5.548, 2.794]], "O": [[2.124, 5.066, 0.58], [10.721, 5.665, 2.163], [5.353, 4.13, 7.319], [8.95, 6.663, 4.916], [6.164, 10.648, 3.815], [2.162, 10.684, 10.235], [3.623, 9.807, 8.452], [5.396, 1.203, 1.321], [8.7, 9.642, 4.257], [7.739, 3.13, 5.901], [8.759, 4.089, 0.943], [2.564, 1.007, 2.381], [10.598, 4.253, 6.422], [5.248, 7.713, 9.362], [8.584, 0.541, 6.137], [4.353, 8.616, 3.042], [1.281, 4.31, 4.19], [0.422, 3.126, 1.73], [0.795, 6.541, 7.706], [3.96, 4.88, 9.573], [9.653, 8.43, 6.657], [3.52, 5.787, 4.494], [5.653, 6.969, 6.641], [6.977, 9.047, 7.704], [1.181, 6.826, 4.672], [0.086, 1.737, 9.922], [10.436, 8.732, 2.755], [6.315, 2.145, 8.829], [3.243, 3.59, 2.714], [6.157, 5.952, 4.096], [9.2, 10.261, 8.565], [5.843, 3.947, 1.414], [8.636, 6.995, 1.037], [7.45, 8.814, 10.397], [1.001, 9.428, 8.121], [10.679, 6.351, 10.118], [3.916, 8.965, 5.77], [9.225, 4.317, 8.838], [8.498, 7.076, 8.631], [8.729, 2.07, 8.139], [5.926, 10.442, 9.37], [4.178, 9.795, 0.772], [4.071, 5.806, 1.987], [8.043, 1.123, 0.332], [10.379, 8.926, 10.503], [3.237, 2.337, 10.671], [3.74, 1.487, 8.075], [10.709, 0.349, 1.448], [1.633, 3.901, 8.623], [5.979, 0.729, 6.385], [7.35, 9.038, 2.216], [5.947, 7.173, 1.093], [6.755, 5.133, 9.378], [8.378, 1.322, 3.118], [3.558, 0.936, 4.749], [0.4, 1.632, 4.143], [6.683, 8.33, 4.864], [6.173, 2.724, 3.638], [2.007, 7.449, 1.845], [0.4, 9.935, 5.043], [3.181, 5.749, 7.48], [0.666, 1.464, 7.091], [2.776, 3.395, 5.987], [2.377, 7.889, 9.865], [9.146, 3.979, 3.461], [7.77, 5.427, 6.781]], "Si": [[9.952, 4.186, 2.08], [6.35, 8.869, 9.195], [2.239, 9.403, 9.181], [7.322, 7.957, 1.043], [7.204, 9.373, 3.772]], "Zr": [[4.013, 7.81, 1.182], [4.342, 0.03, 2.661], [4.087, 0.023, 6.477], [5.182, 4.528, 3.4], [7.348, 0.574, 7.984], [1.688, 5.351, 5.998]]}}, "structure_relaxed_by_dft": {"cubic_cell_side_angstrom": 10.703, "positions_angstrom": {"Hf": [[8.946, 4.649, 5.295], [3.526, 3.393, 7.804], [3.928, 4.089, 0.69], [7.239, 1.484, 4.856], [2.165, 2.415, 4.128], [0.079, 7.524, 1.193], [5.137, 5.974, 8.232], [10.104, 0.162, 3.342], [7.082, 2.275, 1.665], [8.531, 5.562, 10.128], [10.375, 8.046, 4.655], [1.419, 1.659, 0.768], [4.236, 0.623, 9.959], [4.761, 7.414, 4.812], [9.583, 0.179, 10.404], [7.3, 3.646, 7.956], [10.569, 2.905, 8.146], [10.345, 10.546, 6.774], [7.712, 7.384, 6.526], [1.888, 5.796, 9.326], [10.261, 7.891, 8.591], [2.089, 5.54, 2.801]], "O": [[2.117, 5.063, 0.584], [10.694, 5.648, 2.16], [5.327, 4.125, 7.3], [8.928, 6.651, 4.905], [6.154, 10.633, 3.799], [2.165, 10.67, 10.204], [3.641, 9.764, 8.431], [5.373, 1.219, 1.302], [8.693, 9.618, 4.264], [7.71, 3.13, 5.897], [8.739, 4.07, 0.932], [2.552, 1.009, 2.371], [10.542, 4.23, 6.41], [5.225, 7.692, 9.373], [8.575, 0.564, 6.116], [4.358, 8.594, 3.029], [1.261, 4.292, 4.18], [0.435, 3.117, 1.725], [0.781, 6.521, 7.68], [3.936, 4.865, 9.544], [9.629, 8.414, 6.632], [3.528, 5.769, 4.477], [5.63, 6.969, 6.627], [6.955, 9.023, 7.688], [1.185, 6.789, 4.648], [0.079, 1.734, 9.891], [10.413, 8.71, 2.74], [6.245, 2.137, 8.823], [3.241, 3.584, 2.707], [6.174, 5.935, 4.124], [9.186, 10.225, 8.533], [5.841, 3.943, 1.406], [8.635, 6.972, 1.046], [7.455, 8.785, 10.374], [1.008, 9.401, 8.092], [10.645, 6.336, 10.085], [3.876, 8.93, 5.754], [9.188, 4.296, 8.826], [8.459, 7.062, 8.606], [8.686, 2.059, 8.128], [5.929, 10.412, 9.372], [4.168, 9.778, 0.765], [4.071, 5.796, 1.976], [8.015, 1.118, 0.323], [10.359, 8.902, 10.472], [3.228, 2.348, 10.622], [3.721, 1.462, 8.043], [10.687, 0.344, 1.43], [1.616, 3.896, 8.594], [5.969, 0.721, 6.363], [7.363, 9.033, 2.21], [5.949, 7.152, 1.111], [6.719, 5.127, 9.359], [8.363, 1.304, 3.103], [3.565, 0.943, 4.727], [0.401, 1.624, 4.143], [6.658, 8.325, 4.855], [6.167, 2.725, 3.625], [2.014, 7.433, 1.855], [0.419, 9.902, 5.024], [3.168, 5.748, 7.468], [0.676, 1.453, 7.083], [2.754, 3.388, 5.985], [2.374, 7.871, 9.857], [9.107, 3.951, 3.448], [7.741, 5.415, 6.779]], "Si": [[9.93, 4.168, 2.074], [6.337, 8.839, 9.185], [2.248, 9.385, 9.156], [7.324, 7.936, 1.055], [7.196, 9.36, 3.765]], "Zr": [[4.007, 7.785, 1.15], [4.328, 0.028, 2.657], [4.069, 0.019, 6.459], [5.181, 4.531, 3.396], [7.322, 0.562, 7.965], [1.666, 5.32, 5.998]]}}, "run_times": ["melt and quench on the learned potential PET-MAD-S 1.6 (with VASP's single points, to correct its pressure), 6 runs (99 to 102 atoms): 6,994 to 7,560 s each on 4 vCPUs (AMD EPYC).", "r²SCAN+rVV10 relaxation in VASP, 6 runs (99 to 102 atoms): 458 to 1,005 s each on 16 vCPUs (AMD EPYC).", "r²SCAN response to a field in VASP, 4 runs (99 to 102 atoms): 974 to 2,151 s each on 16 vCPUs (AMD EPYC, Intel Xeon).", "r²SCAN+rVV10 force constants in VASP, 4 runs (99 to 102 atoms): 463 to 751 s each on 16 vCPUs (AMD EPYC, Intel Xeon).", "r²SCAN+rVV10 elastic constants in VASP, 6 runs (99 to 102 atoms): 769 to 1,354 s each on 16 vCPUs (AMD EPYC, Intel Xeon).", "HSE06 levels in VASP, 4 runs (99 to 102 atoms): 252 to 366 s each on 16 vCPUs (AMD EPYC).", "r²SCAN optical spectrum in VASP, 4 runs (99 to 102 atoms): 563 to 943 s each on 16 vCPUs (AMD EPYC)."]}